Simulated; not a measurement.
{"material": "amorphous Sb₅₈Se₂₉Te₁₃", "family": "selector and phase-change alloys", "design": {"base": "Sb", "second": "Se", "second_percent": 29, "third": "Te", "third_percent": 13, "fourth": null, "fourth_percent": 0}, "nominal_atomic_percent": {"Sb": 58.0, "Se": 29.0, "Te": 13.0}, "method": "One cell of this glass, which learned potentials quenched from the melt and DFT then relaxed. One cell's values scatter about the glass's. The melts were cooled under a load, which was chosen to bring six trial glasses near their measured densities. So fast a quench leaves more disorder than a real glass has, and the composition may really crystallise or unmix. The cells were relaxed in r²SCAN+rVV10 at one k-point, without spin, first by VASP and then more tightly by our DFT code, which moved this cell's atoms by up to 0.69 Å. The density, the neighbours, the spectrum and HSE06's levels are our DFT code's, of the cells as it left them. The moduli, the formation energy and any dielectric constant are VASP's, of the cells as VASP had left them. A cell counts as relaxed if no force is over 0.15 eV/Å. A learned potential proposes how the ions follow a strain or a field, and directions in which it slides are pinned. That can leave one cell's modulus a fifth too high. The moduli are Voigt's averages, an upper bound. Neighbours are counted within 0.4 Å of the sum of their covalent radii but not across four-membered rings, and their means are over the atoms. The mean bond length averages each kind of bond's median. The formation energy is from the elements' crystals and molecules, whose runs had their own cutoff and k-meshes, with no correction. The electrons' responses are plain r²SCAN's. The spectrum is our DFT code's, of independent electrons on a 2×2×2 mesh, with the empty bands raised by HSE06's shift. Tauc's line is fitted where α is 100,000 to 400,000 per cm. The index is at 1550 nm, from that spectrum alone. The index leaves out the defects' absorption, below the Tauc gap or under 0.25 eV in r²SCAN. A nearly gapless cell's index can be a fifth from the others'. In plain r²SCAN this cell's gap is 0.60 eV at Γ, but 0.30 eV on the spectrum's mesh, so a gap at Γ overstates its band gap.", "check_against_measurements": {"summary": "Against measurements on chalcogenide films and glasses, this method's mean error, and its root-mean-square error in a change, were: density 3% low and 4% (32 cases, and 1 with no value); Young's modulus 14% low and 20% (32 cases); index 7% high and 11% (18 cases); dielectric constant κ 4% high and 24% (8 cases, and 2 with no value); Tauc gap 22% low and 29% (27 cases). Over amorphous materials of all sorts, they were 1% high and 2% for 50 bond lengths, and 1% high and 13% for 53 coordination numbers. Between like materials the Tauc gap did no better than predicting no change. There were too few cases to judge dielectric constant κ. No formation energy or thermal conductivity was compared. The check didn't have our DFT code's relaxation, spectra and levels, so the errors with those are untested.", "properties": {"density": {"bar": "met", "least_change_taken_as_resolved": "10%"}, "Young's modulus": {"bar": "missed, with an error in a change of 20%, against a bar of 13% and 44% for predicting no change", "least_change_taken_as_resolved": "22%"}, "refractive index": {"bar": "missed, with an error in a change of 11%, against a bar of 3.5% and 22% for predicting no change", "least_change_taken_as_resolved": "13%"}, "mean bond length": {"bar": "missed, with an error in a change of 2.7% among films, against a bar of 2% and 22% for predicting no change", "least_change_taken_as_resolved": "4%"}, "mean coordination number": {"bar": "missed, with an error in a change of 13% (15% among films), against a bar of 10% and 69% for predicting no change", "least_change_taken_as_resolved": "17%"}}, "failed": {"Tauc gap, between like materials": "an error in a change of 29%, against a bar of 9% and 24% for predicting no change"}}, "atoms_in_the_cell": {"Sb": 58, "Se": 29, "Te": 13}, "density_g_per_cm3": 5.696, "youngs_modulus_gpa": null, "mean_coordination": 2.76, "mean_bond_length_angstrom": 2.789, "formation_energy_ev_per_atom": -0.036, "refractive_index": 4.907, "tauc_gap_ev": 0.51, "bulk_modulus_gpa": null, "shear_modulus_gpa": null, "hse06_gap_between_levels_at_gamma_ev": 0.802, "failures": ["It gave no response to a field. As VASP had left it, its gap in r²SCAN is under 0.25 eV on the spectrum's finer mesh, which is too narrow for a finite field, and its response is left out."], "structure_from_the_learned_potential": {"cubic_cell_side_angstrom": 14.565, "positions_angstrom": {"Sb": [[1.251, 4.68, 7.087], [12.498, 7.078, 1.6], [6.807, 6.641, 7.928], [6.879, 2.233, 0.134], [7.729, 1.081, 11.887], [10.672, 3.049, 1.149], [8.643, 4.424, 14.101], [11.577, 12.013, 7.569], [9.652, 13.915, 13.195], [5.295, 12.623, 7.312], [0.388, 3.583, 0.886], [14.232, 7.031, 7.635], [13.329, 14.415, 7.494], [10.626, 13.222, 10.471], [5.894, 3.143, 10.024], [13.009, 9.863, 8.798], [0.408, 1.356, 13.154], [8.415, 14.399, 9.113], [12.491, 7.836, 5.415], [9.75, 3.133, 11.711], [12.499, 0.736, 10.102], [1.584, 0.916, 3.82], [9.839, 7.039, 11.142], [5.327, 11.4, 12.906], [2.583, 7.159, 3.409], [7.154, 8.056, 4.33], [8.309, 5.904, 2.791], [12.241, 4.478, 8.338], [0.669, 10.42, 12.991], [3.877, 11.581, 4.144], [7.252, 11.754, 9.242], [4.54, 4.25, 5.143], [1.95, 8.804, 7.21], [13.299, 13.68, 1.948], [7.533, 12.538, 1.713], [1.354, 2.968, 10.919], [0.036, 13.695, 11.263], [11.976, 11.333, 4.701], [6.157, 3.933, 2.699], [8.773, 13.862, 5.962], [11.523, 1.558, 13.368], [11.653, 10.422, 11.357], [0.794, 10.109, 1.312], [3.265, 1.619, 7.36], [11.137, 1.029, 6.02], [7.655, 8.505, 12.369], [4.027, 7.151, 11.277], [6.545, 9.423, 1.876], [3.357, 12.234, 9.426], [1.587, 13.265, 1.888], [6.111, 7.139, 0.074], [4.282, 3.677, 13.612], [10.107, 10.251, 0.957], [0.224, 6.803, 10.614], [2.805, 0.126, 14.267], [9.52, 4.653, 5.142], [1.68, 4.512, 4.243], [8.718, 0.744, 1.851]], "Se": [[3.784, 0.295, 5.22], [5.715, 13.364, 0.035], [1.169, 8.983, 4.655], [7.273, 4.421, 6.504], [0.679, 11.009, 7.703], [5.981, 5.079, 12.261], [2.043, 14.43, 8.95], [8.15, 11.014, 12.606], [4.666, 6.878, 5.298], [13.955, 13.077, 4.419], [6.132, 12.943, 3.863], [3.945, 8.271, 13.701], [4.0, 1.98, 11.406], [2.58, 12.244, 12.83], [13.824, 2.971, 6.887], [4.419, 5.48, 1.358], [4.818, 10.24, 6.192], [5.719, 1.233, 8.065], [5.901, 8.759, 10.3], [5.368, 13.161, 10.949], [10.242, 13.046, 3.728], [12.818, 10.461, 1.796], [13.209, 4.188, 10.716], [13.321, 12.269, 13.126], [2.079, 8.77, 10.421], [10.175, 9.024, 9.509], [4.024, 9.96, 2.125], [8.397, 5.462, 9.653], [9.901, 8.038, 14.341]], "Te": [[8.94, 11.052, 6.864], [10.097, 2.519, 8.193], [10.079, 7.033, 6.654], [0.731, 7.211, 0.976], [12.455, 4.89, 14.312], [4.4, 5.209, 8.613], [12.802, 5.456, 3.925], [3.059, 2.264, 1.83], [1.788, 5.117, 12.717], [9.92, 9.023, 3.513], [7.884, 1.844, 4.268], [13.363, 1.975, 2.659], [13.003, 8.02, 12.449]]}}, "structure_relaxed_by_dft": {"cubic_cell_side_angstrom": 14.752, "positions_angstrom": {"Sb": [[1.176, 4.806, 7.097], [12.661, 7.107, 1.599], [6.894, 6.721, 8.082], [6.879, 2.351, 0.004], [7.734, 1.136, 12.234], [10.824, 3.276, 1.096], [8.757, 4.473, 14.17], [12.398, 11.407, 7.25], [9.682, 14.122, 13.386], [5.53, 12.672, 7.395], [1.19, 3.677, 1.553], [14.294, 7.055, 7.705], [13.341, 14.125, 7.623], [10.672, 13.4, 10.728], [5.98, 3.19, 10.086], [13.281, 9.876, 9.471], [0.39, 1.433, 13.174], [8.481, 14.467, 9.175], [12.59, 7.858, 5.457], [9.887, 3.062, 11.918], [12.616, 0.605, 10.121], [1.611, 0.615, 4.03], [9.885, 7.09, 11.41], [5.14, 11.757, 13.346], [2.647, 7.571, 3.519], [7.585, 8.297, 4.383], [8.325, 5.94, 2.913], [12.278, 4.498, 8.501], [0.579, 10.649, 13.27], [4.474, 11.983, 3.856], [7.521, 11.731, 9.296], [4.6, 4.448, 5.251], [1.765, 8.911, 7.207], [13.612, 14.25, 1.821], [7.911, 13.023, 1.562], [0.991, 3.172, 10.879], [0.05, 13.936, 11.398], [12.044, 11.442, 3.919], [6.041, 4.098, 2.796], [8.97, 14.01, 6.286], [11.593, 1.509, 13.673], [11.662, 10.686, 11.786], [0.679, 10.407, 1.431], [3.34, 1.471, 7.4], [11.402, 0.799, 6.026], [7.587, 8.423, 12.521], [4.034, 7.162, 11.402], [6.748, 9.297, 1.791], [3.642, 12.436, 9.594], [1.668, 13.671, 1.684], [5.95, 7.053, 0.097], [4.258, 3.609, 13.55], [9.497, 10.265, 0.602], [0.023, 7.166, 10.975], [2.906, 0.359, 14.264], [9.463, 4.559, 5.215], [1.813, 4.917, 4.226], [8.605, 1.044, 1.99]], "Se": [[3.631, 14.485, 5.498], [5.655, 13.687, 0.283], [0.917, 9.206, 4.753], [7.309, 4.467, 6.693], [0.638, 11.097, 8.039], [5.954, 5.136, 12.361], [2.282, 14.608, 9.171], [8.182, 10.897, 12.913], [4.674, 7.044, 5.469], [14.106, 13.303, 4.212], [7.037, 12.163, 3.879], [3.963, 8.357, 13.793], [4.013, 2.092, 11.409], [2.66, 12.787, 12.988], [13.932, 3.129, 7.048], [4.196, 5.685, 1.524], [4.692, 10.556, 6.059], [5.789, 1.29, 8.163], [5.943, 8.789, 10.408], [5.689, 13.155, 11.122], [10.431, 13.312, 3.262], [12.868, 10.849, 1.43], [13.251, 4.169, 10.944], [13.531, 12.58, 13.295], [2.008, 8.775, 10.591], [10.457, 9.125, 9.868], [4.302, 10.162, 2.002], [8.551, 5.542, 9.781], [9.783, 7.904, 14.548]], "Te": [[9.487, 11.278, 6.961], [10.335, 2.385, 8.104], [10.214, 6.902, 6.727], [0.735, 7.511, 1.151], [12.716, 4.987, 14.504], [4.49, 5.264, 8.741], [12.943, 5.525, 3.936], [3.455, 2.136, 2.366], [1.648, 5.291, 12.625], [10.149, 9.062, 3.36], [7.445, 1.749, 4.384], [13.767, 2.249, 2.688], [13.29, 8.551, 13.163]]}}, "structure_as_vasp_had_left_it": {"cubic_cell_side_angstrom": 14.745, "positions_angstrom": {"Sb": [[1.207, 4.867, 7.161], [12.63, 7.109, 1.616], [6.95, 6.709, 8.056], [6.852, 2.326, 0.011], [7.728, 1.163, 12.193], [10.76, 3.25, 1.131], [8.721, 4.467, 14.151], [12.42, 11.432, 7.256], [9.641, 14.107, 13.379], [5.541, 12.732, 7.374], [0.714, 3.565, 1.062], [14.244, 7.101, 7.701], [13.376, 14.15, 7.67], [10.658, 13.377, 10.73], [6.002, 3.223, 10.095], [13.297, 9.885, 9.474], [0.433, 1.473, 13.263], [8.49, 14.483, 9.158], [12.569, 7.891, 5.43], [9.924, 3.055, 11.926], [12.59, 0.629, 10.161], [1.622, 0.738, 3.974], [9.918, 7.086, 11.42], [5.143, 11.734, 13.331], [2.63, 7.41, 3.571], [7.557, 8.238, 4.386], [8.262, 5.865, 2.908], [12.284, 4.52, 8.502], [0.662, 10.628, 13.264], [4.465, 12.01, 3.864], [7.524, 11.742, 9.271], [4.559, 4.471, 5.294], [1.761, 8.923, 7.2], [13.629, 14.111, 1.777], [7.944, 12.972, 1.586], [0.993, 3.198, 10.937], [0.044, 13.954, 11.425], [12.062, 11.4, 3.953], [5.97, 4.042, 2.811], [8.995, 14.008, 6.252], [11.585, 1.476, 13.719], [11.688, 10.663, 11.815], [0.734, 10.333, 1.442], [3.362, 1.549, 7.4], [11.442, 0.811, 6.035], [7.584, 8.401, 12.492], [4.06, 7.193, 11.392], [6.72, 9.329, 1.825], [3.659, 12.468, 9.578], [1.731, 13.646, 1.719], [5.957, 7.076, 0.146], [4.253, 3.672, 13.534], [9.534, 10.246, 0.57], [0.042, 7.185, 10.934], [2.964, 0.35, 14.28], [9.472, 4.518, 5.214], [1.72, 4.744, 4.303], [8.61, 1.023, 1.988]], "Se": [[3.738, 14.705, 5.381], [5.664, 13.636, 0.329], [0.896, 9.14, 4.746], [7.326, 4.435, 6.708], [0.651, 11.128, 8.024], [5.976, 5.173, 12.349], [2.292, 14.633, 9.127], [8.176, 10.877, 12.899], [4.749, 7.065, 5.45], [14.077, 13.281, 4.213], [7.045, 12.104, 3.892], [3.982, 8.389, 13.791], [4.004, 2.135, 11.401], [2.646, 12.76, 12.941], [13.958, 3.147, 7.076], [4.195, 5.699, 1.522], [4.628, 10.613, 6.088], [5.806, 1.311, 8.177], [5.954, 8.811, 10.381], [5.699, 13.174, 11.131], [10.445, 13.278, 3.268], [12.911, 10.775, 1.461], [13.249, 4.218, 10.967], [13.564, 12.545, 13.298], [2.036, 8.807, 10.578], [10.491, 9.116, 9.868], [4.242, 10.083, 2.118], [8.578, 5.525, 9.792], [9.797, 7.868, 14.535]], "Te": [[9.499, 11.274, 6.963], [10.347, 2.386, 8.106], [10.209, 6.883, 6.724], [0.748, 7.439, 1.178], [12.691, 4.957, 14.506], [4.507, 5.307, 8.73], [12.875, 5.522, 3.94], [3.182, 2.28, 2.12], [1.665, 5.346, 12.652], [10.124, 9.031, 3.33], [7.475, 1.736, 4.397], [13.651, 2.126, 2.649], [13.315, 8.529, 13.15]]}}, "notes_on_the_results": {"why_null": "Values of youngs_modulus_gpa, bulk_modulus_gpa and shear_modulus_gpa that aren't known to be sound are left out."}, "run_times": ["melt and quench on a learned NEP in LAMMPS, and an anneal on PET-MAD-S 1.6, 6 runs (100 atoms): 658 to 1,168 s each on 4 vCPUs (AMD EPYC, Intel Xeon).", "r²SCAN+rVV10 relaxation in our DFT code, 6 runs (100 atoms): 123 to 319 s each on 8 vCPUs (AMD EPYC).", "r²SCAN optical spectrum and HSE06 levels in our DFT code, 6 runs (100 atoms): 136 to 217 s each on 16 vCPUs (AMD EPYC)."]}